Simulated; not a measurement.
{"material": "amorphous Ge₂₆S₇₄", "family": "selector and phase-change alloys", "design": {"base": "S", "second": "Ge", "second_percent": 26, "third": null, "third_percent": 0, "fourth": null, "fourth_percent": 0}, "nominal_atomic_percent": {"Ge": 26.0, "S": 74.0}, "method": "One cell of this glass, which learned potentials quenched from the melt and DFT then relaxed. One cell's values scatter about the glass's. The melts were cooled under a load, which was chosen to bring six trial glasses near their measured densities. So fast a quench leaves more disorder than a real glass has, and the composition may really crystallise or unmix. VASP then calculated the cells in r²SCAN+rVV10 at one k-point, without spin. A learned potential proposes how the ions follow a strain or a field, and directions in which it slides are pinned. That can leave one cell's modulus a fifth too high. The moduli are Voigt's averages, an upper bound. Neighbours are counted within 0.4 Å of the sum of their covalent radii but not across four-membered rings, and their means are over the atoms. The mean bond length averages each kind of bond's median. The formation energy is from the elements' crystals and molecules, with no correction. The electrons' responses are plain r²SCAN's. The spectrum is of independent electrons on a finer mesh, with the empty bands raised by HSE06's shift. Tauc's line is fitted where α is 100,000 to 400,000 per cm. The index is at 1550 nm, from that spectrum alone. The index leaves out the defects' absorption, below the Tauc gap or under 0.25 eV in r²SCAN. A nearly gapless cell's index can be a fifth from the others'.", "check_against_measurements": {"summary": "Against measurements on chalcogenide films and glasses, this method's mean error, and its root-mean-square error in a change, were: density 3% low and 4% (32 cases, and 1 with no value); Young's modulus 14% low and 20% (32 cases); index 7% high and 11% (18 cases); dielectric constant κ 4% high and 24% (8 cases, and 2 with no value); Tauc gap 22% low and 29% (27 cases). Over amorphous materials of all sorts, they were 1% high and 2% for 50 bond lengths, and 1% high and 13% for 53 coordination numbers. Between like materials the Tauc gap did no better than predicting no change. There were too few cases to judge dielectric constant κ. No formation energy or thermal conductivity was compared.", "properties": {"density": {"bar": "met", "least_change_taken_as_resolved": "10%"}, "Young's modulus": {"bar": "missed, with an error in a change of 20%, against a bar of 13% and 44% for predicting no change", "least_change_taken_as_resolved": "22%"}, "refractive index": {"bar": "missed, with an error in a change of 11%, against a bar of 3.5% and 22% for predicting no change", "least_change_taken_as_resolved": "13%"}, "mean bond length": {"bar": "missed, with an error in a change of 2.7% among films, against a bar of 2% and 22% for predicting no change", "least_change_taken_as_resolved": "4%"}, "mean coordination number": {"bar": "missed, with an error in a change of 13% (15% among films), against a bar of 10% and 69% for predicting no change", "least_change_taken_as_resolved": "17%"}}, "failed": {"Tauc gap, between like materials": "an error in a change of 29%, against a bar of 9% and 24% for predicting no change"}}, "atoms_in_the_cell": {"Ge": 26, "S": 74}, "density_g_per_cm3": 2.455, "youngs_modulus_gpa": 10.036, "mean_coordination": 2.52, "mean_bond_length_angstrom": 2.206, "formation_energy_ev_per_atom": -0.214, "static_dielectric_constant": 5.419, "refractive_index": 2.009, "tauc_gap_ev": 2.284, "bulk_modulus_gpa": 7.644, "shear_modulus_gpa": 3.917, "electronic_dielectric_constant": 4.082, "hse06_gap_between_levels_at_gamma_ev": 2.925, "failures": [], "structure_from_the_learned_potential": {"cubic_cell_side_angstrom": 14.209, "positions_angstrom": {"Ge": [[6.97, 7.346, 1.785], [13.472, 7.358, 0.904], [13.663, 3.154, 6.7], [11.964, 4.379, 13.854], [10.664, 1.967, 8.063], [4.903, 11.949, 10.887], [2.701, 13.457, 1.722], [6.526, 12.973, 13.157], [9.105, 10.121, 9.46], [13.94, 14.124, 10.696], [2.837, 2.807, 5.798], [13.12, 14.015, 7.199], [1.215, 7.615, 12.926], [9.816, 7.907, 6.948], [2.99, 8.979, 10.403], [0.867, 7.913, 7.758], [6.105, 0.147, 1.962], [13.247, 2.08, 12.59], [5.019, 1.182, 7.887], [6.958, 9.686, 6.702], [3.554, 2.513, 2.519], [12.727, 6.306, 7.003], [6.027, 5.905, 13.156], [14.018, 11.967, 2.653], [7.801, 2.092, 7.817], [8.451, 8.607, 3.933]], "S": [[11.073, 13.977, 8.014], [2.33, 9.463, 12.474], [0.357, 9.82, 3.038], [3.43, 13.041, 9.579], [8.086, 13.592, 2.748], [0.983, 1.103, 12.136], [1.51, 13.073, 3.573], [6.332, 3.26, 11.529], [5.899, 3.256, 7.933], [13.475, 4.276, 12.217], [1.714, 12.236, 0.114], [12.061, 12.603, 3.545], [10.725, 9.642, 8.018], [1.469, 7.0, 0.841], [11.993, 11.476, 5.261], [7.434, 11.101, 8.362], [4.972, 9.894, 10.005], [13.101, 4.84, 5.363], [12.21, 5.625, 1.487], [7.875, 10.542, 4.867], [5.11, 8.249, 0.934], [12.861, 8.783, 2.537], [7.312, 5.452, 0.709], [8.744, 8.72, 1.742], [3.93, 4.712, 2.162], [12.428, 3.217, 8.574], [11.281, 10.894, 11.803], [9.963, 4.706, 12.843], [4.306, 3.545, 11.62], [4.713, 12.625, 2.203], [12.221, 2.251, 0.352], [9.853, 11.841, 10.71], [13.298, 1.302, 5.534], [9.092, 2.23, 9.63], [14.045, 6.218, 8.797], [12.932, 10.793, 10.561], [3.644, 0.774, 6.218], [9.376, 2.566, 6.316], [3.274, 5.449, 3.957], [5.591, 1.871, 3.232], [0.121, 12.023, 11.383], [6.799, 7.091, 3.974], [4.365, 4.455, 5.386], [3.41, 6.781, 10.45], [2.788, 1.316, 0.828], [13.939, 12.616, 0.53], [6.817, 13.085, 10.946], [10.479, 5.723, 11.124], [3.983, 0.788, 9.851], [10.375, 7.937, 4.792], [11.97, 0.819, 11.254], [4.749, 9.69, 6.358], [6.905, 5.215, 11.208], [10.642, 6.033, 7.745], [8.471, 8.426, 10.833], [1.533, 3.518, 7.452], [1.425, 9.694, 8.955], [0.529, 0.271, 8.639], [6.378, 0.78, 14.047], [5.719, 8.116, 13.18], [9.102, 13.282, 0.991], [6.905, 0.075, 7.497], [1.801, 2.416, 3.897], [8.126, 11.784, 0.015], [13.446, 8.301, 6.271], [13.219, 7.957, 12.979], [1.67, 6.114, 11.309], [10.336, 7.724, 11.487], [4.251, 7.939, 7.41], [2.613, 7.265, 6.465], [13.615, 11.981, 6.402], [4.188, 4.556, 13.407], [7.622, 7.627, 7.232], [4.605, 11.829, 13.1]]}}, "structure_relaxed_by_dft": {"cubic_cell_side_angstrom": 14.23, "positions_angstrom": {"Ge": [[6.979, 7.366, 1.821], [13.487, 7.378, 0.85], [13.712, 3.154, 6.719], [11.982, 4.397, 13.806], [10.708, 1.975, 8.12], [4.93, 11.982, 10.868], [2.572, 13.563, 1.669], [6.478, 12.982, 13.196], [9.146, 10.159, 9.503], [14.021, 14.128, 10.672], [2.877, 2.822, 5.796], [13.161, 14.033, 7.202], [1.252, 7.604, 12.92], [9.864, 7.943, 6.995], [3.041, 8.982, 10.412], [0.914, 7.892, 7.757], [6.007, 0.177, 1.959], [13.292, 2.08, 12.554], [5.024, 1.21, 7.931], [6.999, 9.709, 6.744], [3.505, 2.597, 2.481], [12.766, 6.302, 7.018], [6.03, 5.922, 13.211], [13.951, 11.983, 2.588], [7.824, 2.101, 7.891], [8.487, 8.608, 3.973]], "S": [[11.118, 13.997, 8.031], [2.337, 9.48, 12.473], [0.324, 9.853, 2.98], [3.479, 13.048, 9.514], [7.886, 13.52, 2.846], [1.026, 1.124, 12.098], [1.352, 13.208, 3.515], [6.321, 3.259, 11.588], [5.919, 3.281, 7.988], [13.475, 4.284, 12.149], [1.618, 12.296, 0.071], [11.995, 12.571, 3.531], [10.784, 9.675, 8.071], [1.462, 7.024, 0.84], [11.981, 11.484, 5.274], [7.477, 11.14, 8.393], [5.04, 9.894, 10.049], [13.108, 4.82, 5.373], [12.226, 5.638, 1.43], [7.929, 10.559, 4.908], [5.132, 8.298, 0.96], [12.863, 8.793, 2.497], [7.309, 5.454, 0.753], [8.786, 8.716, 1.777], [3.906, 4.797, 2.186], [12.495, 3.22, 8.612], [11.373, 10.85, 11.752], [9.968, 4.726, 12.811], [4.308, 3.532, 11.708], [4.575, 12.701, 2.169], [12.25, 2.266, 0.29], [9.905, 11.866, 10.772], [13.331, 1.308, 5.542], [9.144, 2.209, 9.703], [14.083, 6.216, 8.817], [13.005, 10.807, 10.485], [3.672, 0.779, 6.235], [9.402, 2.555, 6.379], [3.296, 5.466, 4.027], [5.537, 1.948, 3.192], [0.176, 12.018, 11.339], [6.833, 7.093, 4.024], [4.436, 4.437, 5.404], [3.484, 6.787, 10.481], [2.729, 1.401, 0.777], [13.847, 12.604, 0.451], [6.85, 13.109, 10.989], [10.489, 5.696, 11.072], [3.952, 0.782, 9.872], [10.432, 7.983, 4.837], [12.036, 0.761, 11.233], [4.788, 9.695, 6.4], [6.921, 5.213, 11.27], [10.673, 6.043, 7.766], [8.552, 8.469, 10.889], [1.567, 3.561, 7.442], [1.48, 9.687, 8.938], [0.578, 0.273, 8.614], [6.382, 0.791, 14.077], [5.739, 8.152, 13.227], [8.943, 13.118, 1.135], [6.907, 0.082, 7.583], [1.797, 2.435, 3.903], [7.914, 11.68, 0.114], [13.507, 8.28, 6.252], [13.264, 7.916, 12.916], [1.742, 6.1, 11.313], [10.431, 7.706, 11.43], [4.299, 7.996, 7.539], [2.736, 7.156, 6.609], [13.63, 12.005, 6.362], [4.188, 4.588, 13.478], [7.667, 7.649, 7.275], [4.511, 11.92, 13.066]]}}, "run_times": ["melt and quench on a learned NEP in LAMMPS, and an anneal on PET-MAD-S 1.6, 6 runs (100 atoms): 730 to 1,422 s each on 4 vCPUs (AMD EPYC, Intel Xeon).", "r²SCAN+rVV10 relaxation in VASP, 6 runs (100 atoms): 271 to 525 s each on 16 vCPUs (AMD EPYC, Intel Xeon).", "r²SCAN response to a field in VASP, 4 runs (100 atoms): 1,043 to 2,487 s each on 16 vCPUs (AMD EPYC, Intel Xeon).", "r²SCAN+rVV10 force constants in VASP, 4 runs (100 atoms): 510 to 823 s each on 16 vCPUs (Intel Xeon).", "r²SCAN+rVV10 elastic constants in VASP, 5 runs (100 atoms): 798 to 1,276 s each on 16 vCPUs (AMD EPYC, Intel Xeon).", "HSE06 levels in VASP, 4 runs (100 atoms): 153 to 191 s each on 16 vCPUs (AMD EPYC, Intel Xeon).", "r²SCAN optical spectrum in VASP, 4 runs (100 atoms): 481 to 1,083 s each on 16 vCPUs (AMD EPYC, Intel Xeon).", "r²SCAN+rVV10 elastic constants in VASP, with no result: 1,301 s on 16 vCPUs (AMD EPYC)."]}